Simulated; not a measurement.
{"formula": "TiTaCo2Ir2Zn2", "space_group": "P-4m2", "property": "Bader charges", "method": {"name": "r²SCAN, with Bader's analysis of the density", "program": "our DFT code", "known_error": "In our tests on over 100 crystals, our DFT code's and VASP's mean charges of an element differed by 0.01 e in the median, and by about 0.3 e at most, in perchlorates, where our DFT code's match a calculation with all the electrons."}, "notes": ["A Bader charge is not an oxidation state: in a salt it's usually smaller, and in an alloy it also counts how the atoms share the space.", "Our own script averages the atoms' charges, and gives any maximum of the density on a bond between two like atoms of a non-metal or metalloid to those atoms.", "Electrons between the atoms, as in an electride, count as an atom's unless the density has a maximum there.", "The values leave out spin–orbit coupling.", "The remaining notes are on the crystal's structure and ground state.", "r²SCAN puts the magnetic metals Cr, Fe and Co too low in energy beside many of their compounds, so one that has been made can seem unstable, most of all where that element is among its competing phases.", "r²SCAN can give a metal moments that are too large, or that the real one lacks, and can choose the wrong order."], "structure": {"cell": {"a": 4.266, "c": 6.027}, "sites": [["Ti", "1a", 0, 0, 0], ["Ta", "1c", 0.5, 0.5, 0.5], ["Co", "2g", 0, 0.5, 0.2464], ["Ir", "2g", 0, 0.5, 0.752], ["Zn", "1b", 0.5, 0.5, 0], ["Zn", "1d", 0, 0, 0.5]], "relaxed_in": "r²SCAN", "starting_structure": "a calculated one from the Open Quantum Materials Database"}, "values": {"mean_charges_e": {"Ti": 1.51, "Ta": 1.46, "Co": -0.2, "Ir": -1.59, "Zn": 0.3}, "mean_basin_volumes_Å3": {"Ti": 9.0, "Ta": 12.5, "Co": 12.6, "Ir": 20.5, "Zn": 11.0}}, "ground_state": {"method": "r²SCAN", "program": "our DFT code", "energy_above_hull_meV_per_atom": 2, "magnetic_order": "antiferromagnetic"}, "run_times": {"this_property": ["Our DFT code, r²SCAN single point with Bader charges (16 atoms, 392 k-points, spin-polarised): 2.6 min on 16 vCPUs (AMD EPYC)."]}}